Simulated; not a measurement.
{"formula": "Ni5O6", "space_group": "C2/m", "property": "refractive index and optical absorption", "method": {"name": "r²SCAN+U by independent particles, moved to HSE06's gap, without excitons, local fields, phonons or spin–orbit coupling", "program": "dft", "known_error": "We have no test on magnets, and in our tests on 54 other crystals with direct gaps over 1.2 eV, it missed the refractive index measured below the gap by 3% on average."}, "notes": ["HSE06 can hold up moments and open a false gap in a compound that is really a metal, as many with one d electron or a mixed valence are.", "The onsets share the error of HSE06's gap. In our tests on 44 magnetic insulators of 3d metals, HSE06 missed the measured gap, mostly an edge of absorption, by 0.7 eV on average, and was usually too wide.", "Coordinates of k are in the reciprocal axes of the conventional cell.", "The remaining notes are on the crystal's structure and ground state.", "In our tests on oxides of divalent Mn or Ni, the gap in r²SCAN with a U was mostly too narrow, by up to 1.8 eV.", "r²SCAN+U can choose the wrong magnetic order, or give one to a crystal that really has none."], "caution": "Some of these results are doubtful; see the notes after them.", "values": {"refractive_index_at_long_wavelengths": 2.67, "electronic_permittivity": 7.14, "refractive_index_at_589_nm": 3.5, "refractive_index_at_589_nm_by_polarisation": {"at 33° from a": 2.42, "at 54° from c": 3.82, "along b": 4.04}, "birefringence_at_long_wavelengths": 0.534, "birefringence_at_589_nm": 1.615, "abbe_number": null, "onset_of_direct_absorption_at_1_per_μm_eV": 1.94, "onset_above_band_gap_eV": 0.34, "onset_of_direct_absorption_at_10_per_μm_eV": 2.08, "direct_absorption_at_589_nm_per_μm": 12, "efficiency_of_an_ideal_solar_cell_0.5_μm_thick_by_direct_absorption_percent": 18.8}, "structure": {"cell": {"a": 5.126, "b": 8.652, "c": 5.108, "beta": 111.02}, "sites": [["Ni", "2a", 0, 0, 0], ["Ni", "4g", 0, 0.3393, 0], ["Ni", "4h", 0, 0.1694, 0.5], ["O", "4i", 0.2571, 0, 0.7788], ["O", "8j", 0.2215, 0.1848, 0.2335]], "relaxed_in": "r²SCAN+U (U = 2.4 eV on Ni)", "starting_structure": "a calculated one from the Materials Project"}, "ground_state": {"method": "r²SCAN+U", "program": "dft", "energy_above_hull_meV_per_atom": 55, "magnetic_order": "ferrimagnetic", "kind_of_order_is_decided_in_this_method": false}, "notes_on_the_results": {"notes": ["Every transition is moved up by 1.26 eV, which makes the least direct gap 1.94 eV, as in HSE06. The band gap in HSE06 is 1.60 eV, and without phonons nothing is absorbed between the two.", "The transition across r²SCAN+U's least direct gap, at the zone-boundary point k = (0.5, 0.5, 0), is weak: its Kane energy 2|p|²/m is 0.06 eV, as a mean over polarisations. No transition at that point up to 3.0 eV higher has a mean Kane energy of 1 eV.", "The polarisations' onsets lie close together: their spread, from where one reaches 1 per μm to where all do, is 0.03 eV.", "Up to 9 eV, the mean ε₂, smoothed, has peaks of 8.1 at 3.2 eV and 5.4 at 5.5 eV.", "Light of 589 nm lies above the direct gap, so the index there is the real part of a complex one, which we haven't tested and which can change fast with the wavelength. The mean index rises by 0.1119 from 656 to 486 nm, for an Abbe number of 22.2, which doesn't count, since the crystal absorbs at or near those wavelengths.", "Sunlight (AM1.5G) offers 25.5 mA/cm² above the band gap of 1.60 eV, of which a film 500 nm thick on a mirror, with no reflection at its front, absorbs 15.8 by direct transitions. With only the radiative loss of a perfect absorber with that gap, a film's efficiency would be 18.8%. With so indirect a gap a real film also absorbs with a phonon's help, as silicon does, and could be far more efficient. That is as uncertain as the absorption near the edge.", "The shift exceeds the gap that it corrects, so the strength of the absorption near the edge is uncertain. Where that absorption is strong, the index is uncertain too, even at long wavelengths. In a magnet one shift for all transitions is crude, and those within an ion's own shell, which colour many such crystals, are missing. Its magnetic order, with its orbitals, has less symmetry than the given structure, and so adds to any difference between polarisations. Domains, or warmth, would average that part out.", "The remaining notes are on the crystal's structure and ground state.", "The magnetic order is undecided, since most of the net moment is that of Ni spins, alone or in chains or layers, on which the other spins' couplings largely cancel, and no order was obtained that differs only in that these alternate."]}, "run_times": {"this_property": ["HSE06 single point with band energies (11 atoms, 4×4×4 k-mesh, bands at 1 k-point, spin-polarised): 72 s on 16 vCPUs (AMD EPYC).", "r²SCAN+U single point with independent-particle optics, 2 runs (11 atoms, 360 k-points, spin-polarised): 65 s (1 k-point for the optics, 39 empty bands) and 6.5 min (52 empty bands) on 16 vCPUs (AMD EPYC).", "Together these used 2.3 vCPU-hours."]}}